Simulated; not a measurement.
{"formula": "GdPS", "space_group": "Pnma", "property": "electronic permittivity and Born charges", "method": {"name": "HSE06 perturbation theory, with the ions held, on the structure from r²SCAN, in its magnetic order and averaged over that order's domains", "program": "dft", "known_error": "In our tests of HSE06 on 15 magnetic insulators, beside four in which it gave no value or didn't finish, the electronic permittivity was typically 6% from the measured one, and no crystal's mean error was much over 10%, except in two compounds of Eu, whose values were 20 and 51% too high."}, "notes": ["The structure's stability wasn't tested in HSE06.", "The remaining notes are on the crystal's structure and ground state.", "r²SCAN can choose the wrong magnetic order, or give one to a crystal that really has none."], "caution": "Some of these results are doubtful; see the notes after them.", "structure": {"cell": {"a": 5.442, "b": 5.391, "c": 16.828}, "sites": [["Gd", "4c", 0.0133, 0.25, 0.1475], ["Gd", "4c", 0.4852, 0.25, 0.8621], ["P", "8d", 0.2011, 0.5408, 0.9971], ["S", "4c", 0.0096, 0.25, 0.317], ["S", "4c", 0.4865, 0.25, 0.6889]], "relaxed_in": "r²SCAN", "starting_structure": "a measured one from the Crystallography Open Database"}, "values": {"electronic_permittivity": null, "refractive_index": null, "principal_refractive_indices": null, "birefringence": null, "reflectance_below_the_gap": null, "electronic_polarisability_Å3_per_formula_unit": null, "electronic_permittivity_tensor": null, "born_charges_e": null}, "ground_state": {"method": "r²SCAN", "program": "dft", "energy_above_hull_meV_per_atom": 0, "magnetic_order": "antiferromagnetic"}, "notes_on_the_results": {"notes": ["The numbers that follow are only as calculated, and are too unsure to count as results. The response to a field didn't converge with the k-points of our usual mesh, and a run on a finer one gave no result.", "Electronic permittivity ε∞, with the ions held: 9.01 along a, 10.49 along b and 8.75 along c, with a mean of 9.42. Well below the gap and above the vibrations, the mean gives a refractive index of 3.069, and the birefringence is 0.280.", "Born charges in e, as means over directions: Gd1 +3.75 (principal values +3.21, +3.84 and +4.21), Gd2 +3.71 (principal values +3.39, +3.60 and +4.15), P −1.11 (principal values −1.52, −1.20 and −0.61), S1 −2.69 (principal values −2.93, −2.78 and −2.35), S2 −2.55 (principal values −2.84, −2.54 and −2.27).", "Where the gap without exact exchange is narrow or closed, as it is here, HSE06's electronic permittivity can be far off.", "The remaining notes are on the crystal's structure and ground state.", "Learned potentials relaxed some other structures of this formula and put them higher, and DFT didn't calculate them, so one may still be lower.", "At its size, the gap in r²SCAN is typically 20 to 40% too narrow, by our tests, and can be under half the real one."]}, "run_times": {"this_property": ["HSE06 single point (48 atoms, 8 k-points, spin-polarised): 91 s on 16 vCPUs (AMD EPYC).", "HSE06 DFPT permittivity and Born charges with their ground state (48 atoms, 8 k-points, spin-polarised): 8.3 h on 32 vCPUs (Intel Xeon).", "PBEsol single point, 2 runs (48 atoms, spin-polarised): 18 s (16 k-points) and 78 s (48 k-points) on 16 vCPUs.", "PBEsol single point with band energies, 2 runs (48 atoms, 48 k-points, spin-polarised): 2.6 min (bands at 50 k-points) and 6.6 min (bands at 127 k-points) on 16 vCPUs (Intel Xeon).", "HSE06 DFPT permittivity and Born charges with their ground state, unfinished (48 atoms, 36 k-points, spin-polarised): 20 h on 32 vCPUs (Intel Xeon).", "Together these used 909 vCPU-hours."]}}